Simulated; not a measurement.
{"formula": "LaScPd3", "space_group": "P2_1/c", "property": "relaxed structure and formation energy", "method": {"name": "r²SCAN", "program": "dft", "known_error": "On alloys and other crystals with few anions or none in our tests, it missed measured formation enthalpies by 0.05 eV per atom and volumes by 1.5% on average. Its competing phases and elements may have used any of our builds. Put on one zero, their energies agreed within 0.13 meV per atom in nine of ten, but about one magnetic run in fifty ended in another state."}, "notes": ["A learned potential took the relaxation's first steps, and DFT finished it. No distortion of lower symmetry was looked for, except any that an order of spins or orbitals brings, so the crystal may be unstable against one.", "The hull is built from a list of measured and predicted phases of these elements, in the same method. Most of those were relaxed by a learned potential and then loosely by DFT, which in a few left the potential's cell as it was.", "In our tests the cohesive energies of 22 transition metals missed by 0.4 eV per atom on average, and a compound carries its elements' errors in proportion.", "The states at the Fermi level are averaged over about 0.1 eV.", "A label such as Pd1 counts that element's sites, in the structure's order.", "The formation energy is relative to double hcp La, hcp Sc (ferromagnetic in r²SCAN, unlike the real metal; the moments lower that metal by about 40 meV per Sc atom) and fcc Pd (ferromagnetic in r²SCAN, unlike the real metal; the moments lower that metal by about 10 meV per Pd atom).", "Our list of phases has no other structure of this formula, so none was compared."], "values": {"formation_energy_eV_per_atom": -0.836, "energy_above_hull_meV_per_atom": 61, "cohesive_energy_eV_per_atom": 4.89, "band_gap_eV": 0.0, "states_at_fermi_level_per_eV_per_atom": 0.51, "unenhanced_sommerfeld_coefficient_mJ_per_K2_per_mol_of_atoms": 1.21, "density_g_per_cm3": 8.35, "volume_Å3_per_atom": 20.01, "magnetic_order": "none", "dimensions_of_bonding": 3, "is_polar": false, "nearest_neighbours_Å": {"Sc–Pd": 2.66, "Pd–Pd": 2.76, "La–Pd": 2.92}, "neighbours": {"La": "9 Pd at 2.92 to 3.19 Å, 1 Sc at 3.48 Å and 5 La (2 at 3.87, 2 at 3.93 and 1 at 4.00 Å) [1 more Pd at 3.67 Å]", "Sc": "8 Pd (7 at 2.66 to 2.97 and 1 at 3.36 Å), 3 Sc (2 at 3.18 and 1 at 3.29 Å) and 1 La at 3.48 Å", "Pd1": "4 Pd at 2.76 to 2.92 Å and 5 La at 2.92 to 3.16 Å", "Pd2": "3 Sc (1 at 2.66, 1 at 2.69 and 1 at 2.94 Å), 5 Pd at 2.76 to 3.26 Å and 2 La at 3.08 and 3.18 Å", "Pd3": "5 Sc (4 at 2.74 to 2.97 and 1 at 3.36 Å), 5 Pd at 2.81 to 3.26 Å and 2 La at 3.13 and 3.19 Å [distorted anticuboctahedron]"}, "lowest_mixture_of_other_formulas": [{"formula": "La3Pd5", "space_group": "Fdd2", "share_of_atoms": 0.533, "formation_energy_eV_per_atom": -0.879, "structure_is_by_analogy": true}, {"formula": "Sc3Pd4", "space_group": "R-3", "share_of_atoms": 0.467, "formation_energy_eV_per_atom": -0.918, "structure_is_by_analogy": true}], "energy_above_that_mixture_meV_per_atom": 61}, "structure": {"cell": {"a": 9.848, "b": 5.61, "c": 7.268, "beta": 94.8}, "sites": [["La", "4e", 0.1318, 0.1301, 0.1993], ["Sc", "4e", 0.445, 0.6499, 0.6733], ["Pd", "4e", 0.113, 0.6478, 0.0468], ["Pd", "4e", 0.2872, 0.5664, 0.3648], ["Pd", "4e", 0.3701, 0.1004, 0.511]], "relaxed_in": "r²SCAN", "before_relaxation": {"source": "a calculated one from the Alexandria database", "space_group": "P2_1/c", "cell": {"a": 9.902, "b": 5.642, "c": 7.302, "beta": 94.56}, "sites": [["La", "4e", 0.1311, 0.1304, 0.1981], ["Sc", "4e", 0.4448, 0.6479, 0.6741], ["Pd", "4e", 0.1121, 0.6475, 0.0473], ["Pd", "4e", 0.2866, 0.5646, 0.3651], ["Pd", "4e", 0.3696, 0.1003, 0.5104]]}}, "notes_on_the_results": {"notes": ["No lower state came from starting with parallel or opposed spins."]}, "run_times": {"relaxation_and_ground_state": ["The learned potential PET-MAD, first guess at the structure, which DFT may not use (20 atoms): 23 s on 4 vCPUs (Intel Xeon).", "r²SCAN single point (20 atoms, 24 k-points, spin-polarised): 47 s on 4 vCPUs (Intel Xeon).", "r²SCAN single point, 11 runs: from 16 s (20 atoms, 100 k-points, light settings) to 82 s (40 atoms, 50 k-points, spin-polarised, light settings) on 16 vCPUs (Intel Xeon), summing to 7.6 min.", "r²SCAN relaxation (20 atoms, 96 k-points, 6 steps): 18 s on 16 vCPUs (AMD EPYC).", "r²SCAN single point with band energies (20 atoms, 120 k-points, bands at 187 k-points): 66 s on 16 vCPUs (Intel Xeon).", "Together these used 2.5 vCPU-hours."]}}